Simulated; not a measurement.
{"formula": "YScGeSe", "space_group": "R3m", "property": "orbital make-up of the electronic states", "method": {"name": "r²SCAN, with Löwdin's projections of the states", "program": "our DFT code", "known_error": "In our tests on 61 crystals, our DFT code and VASP agreed within 0.05 eV on a centre and 1 point on a share nine times in ten, but another choice of orbitals often changes a share by 10 to 60% of itself, and typically moves a centre by 0.1 eV, or by 0.3 for an early metal's d and 0.7 for a metal's p."}, "notes": ["Our DFT code projects the states on free atoms' orbitals, made orthogonal by Löwdin's method, and our own script averages over energy, so counts and shares are approximate.", "A shell's centre is the mean energy of the middle 80% of its filled states, over all its element's atoms, and its marks are the means around their 10% and 90% points. Its count includes its share of the bonds, so a formally empty shell has one too.", "Energies are from the Fermi level, and states are counted down to −17 eV. A shell may have gaps between its marks, so its centre is a mean and needn't be a level. Weight in a distant band can pull a mark far out, and the centre too.", "Densities of states are of both spins, and are converged to about 5%, except beside narrow peaks and in dips. Those at the Fermi level are averaged over about 0.1 eV, so beside a steep edge they take in its tail.", "The rest of the states lies in shells that aren't named, such as most elements' outer s, or in no orbital, as between the atoms. Most metals' empty p shells aren't projected on, so their neighbours' counts and shares take in part of that weight.", "The d shells of Y and Sc are wide enough to take in part of the neighbours' states, so their weight in the filled states and at the Fermi level can be too high.", "These states are calculated without spin–orbit coupling, which would split Se 4p."], "values": {"filled_shells": {"Y 4d": {"electrons_per_atom": 2.0, "centre_eV": null, "lower_mark_eV": null, "upper_mark_eV": -0.6}, "Sc 3d": {"electrons_per_atom": 1.7, "centre_eV": -2.11, "lower_mark_eV": -6.4, "upper_mark_eV": -0.5}, "Ge 4s": {"electrons_per_atom": 1.4, "centre_eV": -7.99, "lower_mark_eV": -8.5, "upper_mark_eV": -6.7}, "Ge 4p": {"electrons_per_atom": 3.3, "centre_eV": -1.5, "lower_mark_eV": -3.2, "upper_mark_eV": -0.6}, "Se 4p": {"electrons_per_atom": 4.7, "centre_eV": -4.08, "lower_mark_eV": -5.1, "upper_mark_eV": -2.7}}, "states_at_the_fermi_level_per_eV_per_atom": 0.14, "mean_states_per_eV_per_atom_in_ranges_from_the_fermi_level": {"−1.5 to 0 eV": 0.62, "−0.3 to 0 eV": 0.16, "0 to 0.3 eV": 0.13, "0 to 1.5 eV": 0.3}, "shares_at_the_fermi_level_percent": {"Sc 3d": 33, "Y 4d": 29, "Ge 4p": 27, "Se 4p": 8, "the rest": 3}, "states_at_the_fermi_level_per_eV_per_atom_of_its_element": {"Y 4d": 0.16, "Sc 3d": 0.18, "Ge 4s": 0.0, "Ge 4p": 0.15, "Se 4p": 0.041}}, "structure": {"cell": {"a": 4.007, "c": 19.845}, "sites": [["Y", "3a", 0, 0, 0], ["Sc", "3a", 0, 0, 0.4903], ["Ge", "3a", 0, 0, 0.7505], ["Se", "3a", 0, 0, 0.2412]], "relaxed_in": "r²SCAN", "starting_structure": "a calculated one from the Alexandria database"}, "ground_state": {"method": "r²SCAN", "program": "our DFT code", "energy_above_hull_meV_per_atom": 23, "magnetic_order": "none"}, "notes_on_the_results": {"notes": ["Part of Y 4d lies far down, among the s bands, which pull its lower mark down to −8.5 eV, and can pull its centre too, which comes out at −2.78 eV, so neither is given as a value.", "Within 1.5 eV of the Fermi level the density of states, per eV and atom and averaged over about 0.1 eV, is highest (1.00) at −1.30 eV. It stays above half of that from −1.78 to −0.43 eV, which reaches beyond those 1.5 eV. Within 1.5 eV of the Fermi level it is lowest (0.13) at +0.05 eV."]}, "run_times": {"this_property": ["Our DFT code, r²SCAN single point with density of states (4 atoms, 10×10×10 k-mesh, 19×19×19 k-mesh for the density of states): 20 s on 16 vCPUs (AMD EPYC)."]}}